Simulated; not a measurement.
{"formula": "Ca4ZnGa3", "space_group": "Pmm2", "property": "relaxed structure and formation energy", "method": {"name": "r²SCAN", "program": "dft", "known_error": "On alloys and other crystals with few anions or none in our tests, it missed measured formation enthalpies by 0.05 eV per atom and volumes by 1.5% on average. Its competing phases and elements may have used any of our builds. Put on one zero, their energies agreed within 0.13 meV per atom in nine of ten, but about one magnetic run in fifty ended in another state."}, "notes": ["The hull is built from a list of measured and predicted phases of these elements, in the same method. Most of those were relaxed by a learned potential and then loosely by DFT, which in a few left the potential's cell as it was.", "The states at the Fermi level are averaged over about 0.1 eV.", "A label such as Ca1 counts that element's sites, in the structure's order.", "The formation energy is relative to fcc Ca, hcp Zn and α-Ga.", "Our list of phases has no other structure of this formula, so none was compared."], "values": {"formation_energy_eV_per_atom": -0.459, "energy_above_hull_meV_per_atom": 18, "cohesive_energy_eV_per_atom": 2.75, "band_gap_eV": 0.0, "states_at_fermi_level_per_eV_per_atom": 0.52, "unenhanced_sommerfeld_coefficient_mJ_per_K2_per_mol_of_atoms": 1.22, "density_g_per_cm3": 3.5, "volume_Å3_per_atom": 25.78, "magnetic_order": "none", "dimensions_of_bonding": 3, "is_polar": true, "nearest_neighbours_Å": {"Zn–Ga": 2.61, "Ga–Ga": 2.71, "Ca–Zn": 3.09, "Ca–Ga": 3.13}, "neighbours": {"Ca1": "6 Ga (4 at 3.13 and 2 at 3.17 Å), 1 Zn at 3.41 Å and 4 Ca at 3.85 Å", "Ca2": "7 Ga (4 at 3.13, 2 at 3.18 and 1 at 3.34 Å) and 4 Ca at 3.84 Å", "Ca3": "2 Zn at 3.09 Å, 5 Ga (4 at 3.15 and 1 at 3.27 Å) and 4 Ca at 3.84 Å", "Ca4": "3 Ga (2 at 3.13 and 1 at 3.29 Å), 4 Zn at 3.17 Å and 4 Ca at 3.85 Å", "Zn": "2 Ga at 2.61 Å (116° apart) and 7 Ca (2 at 3.09, 4 at 3.17 and 1 at 3.41 Å)", "Ga1": "2 Zn at 2.61 Å (116° apart) and 7 Ca (2 at 3.13, 4 at 3.15 and 1 at 3.34 Å)", "Ga2 and Ga3": "2 Ga at 2.71 Å (110° apart) and 7 Ca at 3.13 to 3.29 Å"}, "lowest_mixture_of_other_formulas": [{"formula": "Ca8Ga7", "space_group": "P2_13", "share_of_atoms": 0.79, "formation_energy_eV_per_atom": -0.519, "structure_is_by_analogy": true}, {"formula": "CaZn2", "space_group": "Imma", "share_of_atoms": 0.188, "formation_energy_eV_per_atom": -0.318, "structure_is_from": "the Materials Project"}, {"formula": "Ca28Ga11", "space_group": "Imm2", "share_of_atoms": 0.023, "formation_energy_eV_per_atom": -0.362, "structure_is_from": "the Materials Project"}], "energy_above_that_mixture_meV_per_atom": 18}, "structure": {"cell": {"a": 4.058, "b": 4.434, "c": 11.458}, "sites": [["Ca", "1a", 0, 0, 0], ["Ca", "1b", 0, 0.5, 0.2904], ["Ca", "1c", 0.5, 0, 0.4987], ["Ca", "1d", 0.5, 0.5, 0.7903], ["Zn", "1a", 0, 0, 0.7021], ["Ga", "1b", 0, 0.5, 0.5823], ["Ga", "1c", 0.5, 0, 0.213], ["Ga", "1d", 0.5, 0.5, 0.077]], "relaxed_in": "r²SCAN", "before_relaxation": {"source": "a calculated one from the Alexandria database", "space_group": "Pmm2", "cell": {"a": 3.968, "b": 4.517, "c": 11.602}, "sites": [["Ca", "1a", 0, 0, 0], ["Ca", "1b", 0, 0.5, 0.2965], ["Ca", "1c", 0.5, 0, 0.5009], ["Ca", "1d", 0.5, 0.5, 0.7947], ["Zn", "1a", 0, 0, 0.7101], ["Ga", "1b", 0, 0.5, 0.582], ["Ga", "1c", 0.5, 0, 0.2162], ["Ga", "1d", 0.5, 0.5, 0.0798]]}}, "notes_on_the_results": {"notes": ["DFT reaches this structure both by itself and after a learned potential has taken the relaxation's first steps. No distortion of lower symmetry was looked for, except any that an order of spins or orbitals brings, so the crystal may be unstable against one.", "The relaxed crystal is itself among the listed phases, one from Alexandria.", "No lower state came from starting with parallel or opposed spins."]}, "run_times": {"relaxation_and_ground_state": ["The learned potential PET-MAD, first guess at the structure, which DFT may not use (8 atoms): 13 s on 4 vCPUs (Intel Xeon).", "r²SCAN single point, 13 runs (8 atoms): from 16 s (168 k-points, light settings) to 48 s (168 k-points, spin-polarised, light settings) on 4 vCPUs (AMD EPYC), summing to 7.7 min.", "r²SCAN relaxation, 2 runs (8 atoms, 196 k-points): 9 s (2 steps) and 16 s (8 steps) on 16 vCPUs (AMD EPYC).", "r²SCAN relaxation (8 atoms, 72 k-points, 5 steps): 18 s on 4 vCPUs (AMD EPYC).", "r²SCAN single point with band energies (8 atoms, 240 k-points, bands at 219 k-points): 13 s on 16 vCPUs (AMD EPYC).", "Together these used 43 vCPU-minutes."]}}